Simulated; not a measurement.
{"property": "formation energy and charge levels of a defect in a 2D semiconductor or insulator", "host": "monolayer SnS (puckered)", "formula": "SnS", "defect": "the atoms of O₂ on a site of S", "symbol": "O₂_S", "series": ["Groups on a site of S, in monolayer SnS, with what is put in changing", "Monolayers with O₂ on the site of an anion, with the host changing"], "method": "Plane-wave PAW DFT in our DFT code, on a free-standing monolayer that repeats only in its plane, with no symmetry and no vibrations. r²SCAN+rVV10 made 102 rough relaxations in a cell of 48 sites at one k-point, from different sites, remade bonds, random moves and net spins, and from the lowest neutral shapes among 120 relaxations in a learned potential. The search had no starts from the learned potential PET-MAD. In 3,051 other cases its starts gave a neutral form over 0.1 eV (4% of a typical gap) below the other first starts' in 1.0%, and such a form of another defect in 2.4%. That test covered only neutral states. r²SCAN+rVV10 relaxed the lowest few at each charge in the main cell of 100 sites at Γ, and HSE06, which has no dispersion here, relaxed the lowest few of those, and each charge's shape at the next. r²SCAN+rVV10 also tried HSE06's lowest. rev-vdW-DF2 relaxed only r²SCAN+rVV10's lowest, or failing that HSE06's. Each of these three functionals has its own lattice, which is held. Forces were brought under 0.025 eV/Å. The charges from −2 to +2 were tried. The screened hybrid is a single point on HSE06's structure. It is r²SCAN with a share of exact exchange that follows the sheet's calculated screening, from 10% at short range to 100% at long range. Spin–orbit coupling is only in the values that name it, which are single points with any moment along the normal. Each listed charge's lowest state in the main cell was tested by our DFT code's search for lower electronic states. A charged cell is corrected to a lone defect by our own form of the dielectric-slab correction (after Komsa and others, Phys. Rev. X 4, 031044), with r²SCAN+rVV10's static polarisabilities and the far atoms' potentials.", "lab_check_and_known_error": "This kind missed its lab check for levels, sites and ionisation energies, and passed it for the type of doping. The levels were measured by tunnelling in Mo and W dichalcogenides on substrates, while these sheets are free, and are themselves uncertain by 0.1 to 0.35 eV. With spin–orbit shifts added, HSE06's one-electron levels missed 21 measured depths by 0.30 eV on average (14% of the gap, against a mark of 10%), mostly by being shallower, and ordered 87% of clearly different pairs rightly. Its charge transition levels missed 12 by 0.29 eV (15%), the screened hybrid's by 0.27 (14%), and both ordered only 55% rightly. HSE06 had the measured type of doping in 24 of 26 cases, and the site, shape or spin in 10 of 14, some of them measured on thicker crystals, and two hosts' ionisation energies missed by 3% on average. Before doubtful measurements were set aside those were 25 of 29, 10 of 15 and, for three hosts, 6%. No formation energy was checked against a measurement. In r²SCAN+rVV10, and mostly in Mo and W dichalcogenides, a cell about twice as large moved formation energies and levels by 0.02 eV on average (under 1% of the mean energy or gap), though a shallow carrier's can move by 0.2. In that functional VASP repeated 49 formation energies to 0.02 eV on average (0.7% of their mean size), and 99 levels to under 0.01 eV (0.3% of the gap). In 59 cases from across this kind, a search with three times the starts found an HSE06 state that was over 0.1 eV lower (4% of a typical gap) at 10 of 195 charges, by up to 0.85 eV, though at none in a Mo or W dichalcogenide.", "definitions": "A defect counts as named while its guests stay near their sites and no other atom leaves its own by most of a bond. Other defects of the same atoms, such as swaps, weren't searched in full. Charge transition levels are thermodynamic, between the lowest shapes and spins found at each charge, and include the weakly screened energy of charging a sheet in vacuum. Of the band gaps, only the screened hybrid's and G₀W₀'s have that energy too, so a level just beyond another method's edge (a negative depth) can be inside a free sheet's gap. The screened hybrid's depths can be a few tenths of an eV too large, as its gap is mostly wider than G₀W₀'s and lacks spin–orbit coupling. A substrate or a dielectric would narrow the gap, and make donors and acceptors shallower. A carrier spreads over the cell if its mean weight on the outer half of the atoms is over 60% of that on all. A charge that is only such a carrier isn't counted, and a method that doesn't hold a charge has no value for its levels. A defect that is positive at mid-gap acts as a donor, and one that is negative as an acceptor, while a neutral one may still be a deep trap. There two charges are given where a level lies within 0.1 eV, and a neutral defect's spread carrier counts as given up. The screening length is 2π times the in-plane polarisability. One-electron levels are Kohn–Sham eigenvalues above that method's valence band, aligned by the far atoms with no charge correction. They're among the ten bands on either side of the last filled one, less those that spread over the cell. Without spin or spin–orbit coupling each holds two electrons. HSE06's solid reservoirs have r²SCAN+rVV10's cells, which are scaled to its own minimum unless they hold layers, chains or molecules. In a limit that is rich in one of the host's elements, the monolayer sets the other's, and no further compound is considered. A method in which the monolayer is unstable against its elements has no such limits. Heights count from the bent sheet, and nearest atoms are in Å from the defect's middle, with z along the normal. Moments are Hirshfeld's. A small v is a vacancy.", "notes": ["O₂_S(+2) fits the model of its charge poorly, so its correction is less sure.", "O₂_S(0) is counted, in r²SCAN+rVV10 and the runs that start from it, with another shape. There: One Sn lies 0.43 Å outwards and 1.24 Å sideways from a site of Sn, with 2 O at 2.06 and 2.19 Å and 1 S at 2.76 Å. From it, that site's other neighbours are 1 S at 3.17 Å. One O lies 0.44 Å inwards and 0.30 Å sideways from a site of S, with 3 Sn at 2.10, 2.16 and 2.19 Å. One O lies 0.90 Å beyond the sheet's outer plane of atoms, bridging two atoms, with 2 Sn at 1.92 and 2.06 Å. Those two sites are 2.67 Å apart. The sheet bends by 0.2 Å across the cell.", "O₂_S(-2) is counted, in r²SCAN+rVV10 and the runs that start from it, with another shape. There: One Sn lies 0.17 Å outwards and 1.12 Å sideways from a site of Sn, with 2 O at 2.15 and 2.44 Å and 2 S at 2.72 and 2.80 Å. From it, that site's other neighbours are 1 S at 4.02 Å. One Sn lies 0.23 Å outwards and 1.18 Å sideways from a site of Sn, with 2 O at 2.12 and 2.25 Å and 2 S at 2.85 and 2.88 Å. One O lies 0.53 Å inwards and 0.53 Å sideways from a site of S, with 4 Sn at 2.15, 2.20, 2.25 and 2.44 Å. One O lies 0.71 Å beyond the sheet's outer plane of atoms, in a hollow, with 3 Sn at 2.09, 2.12 and 2.15 Å. The sheet bends by 0.3 Å across the cell.", "O₂_S(-2) fits the model of its charge poorly, so its correction is less sure.", "At the charge -2 the atoms ended as another defect than HSE06's, or didn't settle, in rev-vdW-DF2, so those values are left out."], "host_values": {"lattice_constants_Å": {"HSE06": [3.965, 4.439], "r²SCAN+rVV10": [3.959, 4.353], "rev-vdW-DF2": [4.053, 4.243]}, "bonds_in_HSE06_Å": {"Sn–S": [2.57, 2.66]}, "band_gap_eV": {"HSE06": 2.23, "screened hybrid": 3.08, "r²SCAN+rVV10": 1.87, "rev-vdW-DF2": 1.51, "r²SCAN+rVV10 with spin–orbit coupling": 1.79, "G₀W₀ from r²SCAN, on HSE06's structure": 3.07}, "valence_band_from_the_vacuum_eV": {"HSE06": -5.21, "screened hybrid": -5.67, "r²SCAN+rVV10": -4.95, "rev-vdW-DF2": -4.79, "r²SCAN+rVV10 with spin–orbit coupling": -4.96}, "static_screening_length_in_r²SCAN+rVV10_Å": 79.6, "carriers_trapped_by_the_perfect_sheet": {"about": "In the same cells and methods, the sheet with no defect was searched for a pair of holes or of electrons that traps itself, from joined atoms and broken bonds, and in HSE06 for a single carrier, from a few distortions. A positive depth means that they are lower trapped than in the band, and a negative one that the state is metastable. No barrier to trapping was calculated, and none of this was checked against a measurement.", "states": [{"carriers": "an electron", "structure_in_HSE06": "Of the host's atoms, these have drawn together: S–Sn from 3.37 to 2.67 Å. Of the host's atoms, these have drawn apart: S–Sn from 2.66 to 3.12 Å, S–Sn from 2.66 to 3.15 Å and S–Sn from 2.66 to 3.26 Å. The sheet bends by 0.3 Å across the cell. The largest moment is 0.31 μB, on Sn.", "transition": "(0/-1)", "below_the_conduction_band_eV": {"HSE06": -0.44, "screened hybrid": -0.01}}, {"carriers": "two electrons", "structure_in_HSE06": "Of the host's atoms, these have drawn together: S–Sn from 3.37 to 2.61 Å, S–Sn from 3.37 to 2.69 Å, S–Sn from 3.37 to 2.75 Å and Sn–Sn from 4.16 to 3.01 Å. Of the host's atoms, these have drawn apart: S–Sn from 2.66 to 3.18 Å, S–Sn from 2.66 to 3.24 Å and S–Sn from 2.66 to 3.52 Å. The sheet bends by 0.4 Å across the cell.", "transition": "(0/-2)", "below_the_conduction_band_eV": {"HSE06": -0.16, "screened hybrid": 0.28, "r²SCAN+rVV10": -0.3}}, {"carriers": "a hole", "structure_in_HSE06": "No bond is made or broken. The sheet bends by 0.2 Å across the cell. The largest moment is 0.32 μB, on Sn.", "transition": "(+1/0)", "above_the_valence_band_eV": {"HSE06": -0.15, "screened hybrid": 0.23}}, {"carriers": "two holes", "structure_in_HSE06": "Of the host's atoms, these have drawn together: S–Sn from 3.37 to 2.60 Å (×2). Of the host's atoms, these have drawn apart: S–Sn from 2.66 to 3.47 Å (×2). The sheet bends by 0.5 Å across the cell.", "transition": "(+2/0)", "above_the_valence_band_eV": {"HSE06": -0.08, "screened hybrid": 0.26, "r²SCAN+rVV10": -0.36}}]}, "formation_energy_eV_per_formula_unit": {"HSE06": -0.82, "r²SCAN+rVV10": -0.77, "rev-vdW-DF2": -0.83}}, "formation_energy_when_neutral_eV": {"caution": "Some of these results are doubtful; see the notes after them.", "from O₂ gas and α-S": {"HSE06": -2.45, "r²SCAN+rVV10": -2.95, "rev-vdW-DF2": -2.64}, "on the two limits": "They are lower bounds, since a guest's own compounds with the host's elements may form first, which can raise them by several eV.", "Sn-rich, with O from O₂ gas": {"HSE06": -3.26, "r²SCAN+rVV10": -3.72, "rev-vdW-DF2": -3.48}, "S-rich, with O from O₂ gas": {"HSE06": -2.45, "r²SCAN+rVV10": -2.95, "rev-vdW-DF2": -2.64}, "notes_on_the_results": {"caution": ["At the charge 0, r²SCAN+rVV10 has another shape or spin than HSE06, and rev-vdW-DF2 starts from that."]}}, "charge_with_the_Fermi_level_at_mid_gap": {"HSE06": "0", "screened hybrid": "0", "r²SCAN+rVV10": "0", "rev-vdW-DF2": "0"}, "charges_stable_within_the_gap": {"HSE06": [2, 0, -2], "screened hybrid": [2, 0, -2]}, "charge_transition_levels": [{"transition": "(+2/+1)", "from_the_vacuum_eV": {"HSE06": -4.96, "screened hybrid": -5.13, "r²SCAN+rVV10": -5.12, "rev-vdW-DF2": -5.16, "r²SCAN+rVV10 with spin–orbit coupling": -5.13}, "above_the_valence_band_eV": {"HSE06": 0.25, "screened hybrid": 0.54, "r²SCAN+rVV10": -0.16, "rev-vdW-DF2": -0.37, "r²SCAN+rVV10 with spin–orbit coupling": -0.16}, "below_the_conduction_band_eV": {"HSE06": 1.99, "screened hybrid": 2.54, "r²SCAN+rVV10": 2.03, "rev-vdW-DF2": 1.88, "r²SCAN+rVV10 with spin–orbit coupling": 1.95}, "notes_on_the_results": {"caution": ["In HSE06 the charge +1 is never the lowest (negative U)."]}}, {"transition": "(+1/0)", "from_the_vacuum_eV": {"HSE06": -5.08, "screened hybrid": -5.17, "r²SCAN+rVV10": -5.07, "rev-vdW-DF2": -4.96, "r²SCAN+rVV10 with spin–orbit coupling": -5.08}, "above_the_valence_band_eV": {"HSE06": 0.13, "screened hybrid": 0.5, "r²SCAN+rVV10": -0.12, "rev-vdW-DF2": -0.17, "r²SCAN+rVV10 with spin–orbit coupling": -0.12}, "below_the_conduction_band_eV": {"HSE06": 2.1, "screened hybrid": 2.58, "r²SCAN+rVV10": 1.99, "rev-vdW-DF2": 1.67, "r²SCAN+rVV10 with spin–orbit coupling": 1.9}, "notes_on_the_results": {"caution": ["At the charge 0, r²SCAN+rVV10 has another shape or spin than HSE06, and rev-vdW-DF2 starts from that. In HSE06 the charge +1 is never the lowest (negative U)."]}}, {"transition": "(0/-1)", "from_the_vacuum_eV": {"HSE06": -3.41, "screened hybrid": -3.61, "r²SCAN+rVV10": -3.64, "rev-vdW-DF2": -3.81, "r²SCAN+rVV10 with spin–orbit coupling": -3.65}, "above_the_valence_band_eV": {"HSE06": 1.8, "screened hybrid": 2.06, "r²SCAN+rVV10": 1.31, "rev-vdW-DF2": 0.98, "r²SCAN+rVV10 with spin–orbit coupling": 1.31}, "below_the_conduction_band_eV": {"HSE06": 0.43, "screened hybrid": 1.02, "r²SCAN+rVV10": 0.56, "rev-vdW-DF2": 0.52, "r²SCAN+rVV10 with spin–orbit coupling": 0.47}, "notes_on_the_results": {"caution": ["At the charge 0, r²SCAN+rVV10 has another shape or spin than HSE06, and rev-vdW-DF2 starts from that. In HSE06 the charge -1 is never the lowest (negative U)."]}}, {"transition": "(-1/-2)", "from_the_vacuum_eV": {"HSE06": -3.97, "screened hybrid": -3.96, "r²SCAN+rVV10": -3.91, "r²SCAN+rVV10 with spin–orbit coupling": -3.92}, "above_the_valence_band_eV": {"HSE06": 1.24, "screened hybrid": 1.71, "r²SCAN+rVV10": 1.04, "r²SCAN+rVV10 with spin–orbit coupling": 1.04}, "below_the_conduction_band_eV": {"HSE06": 0.99, "screened hybrid": 1.37, "r²SCAN+rVV10": 0.83, "r²SCAN+rVV10 with spin–orbit coupling": 0.75}, "notes_on_the_results": {"caution": ["At the charge -2, r²SCAN+rVV10 has another shape or spin than HSE06, and rev-vdW-DF2 starts from that. In HSE06 the charge -1 is never the lowest (negative U)."]}}, {"transition": "(+2/0)", "caution": "Some of these results are doubtful; see the notes after them.", "from_the_vacuum_eV": {"HSE06": -5.02, "screened hybrid": -5.15, "r²SCAN+rVV10": -5.09, "rev-vdW-DF2": -5.06, "r²SCAN+rVV10 with spin–orbit coupling": -5.1}, "above_the_valence_band_eV": {"HSE06": 0.19, "screened hybrid": 0.52, "r²SCAN+rVV10": -0.14, "rev-vdW-DF2": -0.27, "r²SCAN+rVV10 with spin–orbit coupling": -0.14}, "below_the_conduction_band_eV": {"HSE06": 2.04, "screened hybrid": 2.56, "r²SCAN+rVV10": 2.01, "rev-vdW-DF2": 1.77, "r²SCAN+rVV10 with spin–orbit coupling": 1.93}, "notes_on_the_results": {"caution": ["At the charge 0, r²SCAN+rVV10 has another shape or spin than HSE06, and rev-vdW-DF2 starts from that."]}}, {"transition": "(0/-2)", "from_the_vacuum_eV": {"HSE06": -3.69, "screened hybrid": -3.79, "r²SCAN+rVV10": -3.78, "r²SCAN+rVV10 with spin–orbit coupling": -3.79}, "above_the_valence_band_eV": {"HSE06": 1.52, "screened hybrid": 1.89, "r²SCAN+rVV10": 1.18, "r²SCAN+rVV10 with spin–orbit coupling": 1.18}, "below_the_conduction_band_eV": {"HSE06": 0.71, "screened hybrid": 1.2, "r²SCAN+rVV10": 0.69, "r²SCAN+rVV10 with spin–orbit coupling": 0.61}, "notes_on_the_results": {"caution": ["At the charge 0, r²SCAN+rVV10 has another shape or spin than HSE06, and rev-vdW-DF2 starts from that. At the charge -2, r²SCAN+rVV10 has another shape or spin than HSE06, and rev-vdW-DF2 starts from that."]}}], "agreement_of_the_methods": "HSE06, r²SCAN+rVV10 and rev-vdW-DF2 agree on the sign of the formation energy from the elements, and span 0.50 eV, or 17% of the largest. HSE06, screened hybrid, r²SCAN+rVV10 and rev-vdW-DF2 agree on its charge at mid-gap. From the vacuum, the 4 functionals' (+2/+1) levels span 0.20 eV, or 9% of HSE06's gap. From the vacuum, the 4 functionals' (+1/0) levels span 0.21 eV, or 9% of HSE06's gap. From the vacuum, the 4 functionals' (0/-1) levels span 0.40 eV, or 18% of HSE06's gap. From the vacuum, the 3 functionals' (-1/-2) levels span 0.06 eV, or 3% of HSE06's gap. From the vacuum, the 4 functionals' (+2/0) levels span 0.13 eV, or 6% of HSE06's gap. From the vacuum, the 3 functionals' (0/-2) levels span 0.10 eV, or 4% of HSE06's gap.", "states": [{"charge": 2, "method": "HSE06", "net_spin_μB": 0, "structure": "One Sn lies 1.03 Å beyond the sheet's outer plane of atoms, bridging two atoms, with 2 O at 2.01 and 2.20 Å and 1 S at 2.71 Å. One S lies 1.03 Å outwards and 1.00 Å sideways from a site of S, with 2 Sn at 2.35 and 2.64 Å. From it, that site's other neighbours are 1 Sn at 4.09 Å. One O lies 0.08 Å inwards and 0.44 Å sideways from a site of S, with 3 Sn at 2.00, 2.20 and 2.23 Å. One O lies 0.99 Å beyond the sheet's outer plane of atoms, bridging two atoms, with 2 Sn at 1.92 and 2.01 Å. Around a taken site of S, Sn–Sn has closed from 4.16 to 3.57 Å. A site of Sn is empty. Of the host's atoms, these have drawn together: S–Sn from 3.37 to 2.77 Å.", "Bader_charges_e": ["Sn +1.35", "S -0.89", "O -1.32", "O -1.27"], "one_electron_levels_in_the_gap_eV": {"HSE06": ["1.98: empty, 51% on Sn, 46% on S"], "r²SCAN+rVV10 with spin–orbit coupling": ["1.26 (×2): empty"]}, "charge_correction_eV": 1.99, "nearest_atoms": ["Sn -0.20 -0.45 2.46", "S 0.11 0.77 -2.12", "O 1.42 -0.32 0.97", "O -0.13 -2.46 2.38", "Sn -0.50 -3.72 0.99", "Sn 1.32 -0.87 -0.94", "Sn 3.10 1.06 1.48", "S -2.48 -0.57 1.01", "Sn 1.47 3.01 -1.76", "Sn -2.80 3.55 -1.37", "Sn 3.36 -3.19 1.38", "Sn -2.64 -0.91 -1.50", "S 1.30 3.50 0.81", "S 3.39 1.38 -1.07", "S 3.11 -2.49 -1.19", "S -2.56 3.68 1.14", "S 1.45 -5.15 0.94", "S -0.48 -2.64 -1.20", "S -2.49 -5.03 1.09", "S 5.25 -0.69 1.06", "Sn -4.46 1.13 1.50", "S -4.57 1.62 -1.04"], "next_states_found": [{"higher_by_eV": {"HSE06": 0.07}, "net_spin_μB": 0, "structure": "One Sn lies 0.76 Å beyond the sheet's outer plane of atoms, bridging two atoms, with 2 O at 2.01 and 2.17 Å and 1 S at 2.77 Å. One O lies 0.34 Å inwards and 0.25 Å sideways from a site of S, with 3 Sn at 2.10 and 2.17 (×2) Å. One O lies 0.95 Å beyond the sheet's outer plane of atoms, bridging two atoms, with 2 Sn at 1.91 and 2.01 Å. Around a taken site of S, Sn–Sn has closed from 4.16 to 3.61 Å. A site of Sn is empty, and around it S–S is 3.84 Å, against 3.66 Å in the perfect sheet. Those two sites are 2.66 Å apart. Of the host's atoms, these have drawn together: S–Sn from 3.37 to 2.47 Å and S–Sn from 3.37 to 2.75 Å. Of the host's atoms, these have drawn apart: S–Sn from 2.66 to 3.97 Å. The sheet bends by 0.3 Å across the cell."}]}, {"charge": 1, "method": "HSE06", "net_spin_μB": 1, "structure": "One Sn lies 0.85 Å beyond the sheet's outer plane of atoms, bridging two atoms, with 2 O at 2.02 and 2.16 Å and 1 S at 2.72 Å. One O lies 0.30 Å inwards and 0.32 Å sideways from a site of S, with 3 Sn at 2.09, 2.16 and 2.18 Å. One O lies 0.97 Å beyond the sheet's outer plane of atoms, bridging two atoms, with 2 Sn at 1.92 and 2.02 Å. Around a taken site of S, Sn–Sn has closed from 4.16 to 3.60 Å. A site of Sn is empty, and around it S–S is 3.97 Å, against 3.66 Å in the perfect sheet. Those two sites are 2.66 Å apart. The sheet bends by 0.2 Å across the cell.", "largest_moments_μB": ["Sn 0.35", "S 0.18", "S 0.09", "S 0.08", "S 0.05"], "Bader_charges_e": ["Sn +1.33", "O -1.34", "O -1.26"], "one_electron_levels_in_the_gap_eV": {"HSE06": ["0.89: down, empty, 54% on S, 46% on Sn"], "r²SCAN+rVV10 with spin–orbit coupling": ["0.10: filled", "0.43: empty"]}, "charge_correction_eV": 0.47, "nearest_atoms": ["Sn -0.26 0.14 2.15", "O 1.27 0.16 0.62", "O -0.26 -1.87 2.27", "Sn -0.66 -3.16 0.91", "Sn 1.23 -0.29 -1.42", "Sn 2.86 1.51 1.24", "S -2.68 -0.15 0.94", "S -0.79 2.25 -1.60", "Sn 3.22 -2.65 1.33", "S 3.14 2.08 -1.26", "S -2.69 4.27 1.25", "S 1.22 4.25 0.93", "S 1.27 -4.62 0.94", "S 3.09 -2.20 -1.19", "S -0.71 -2.27 -1.32", "S -2.67 -4.48 1.10", "Sn -4.59 1.61 1.43", "S 5.08 -0.13 0.95", "Sn -2.64 3.79 -1.18"], "next_states_found": [{"higher_by_eV": {"HSE06": 0.03}, "net_spin_μB": 1, "structure": "One Sn lies 1.00 Å beyond the sheet's outer plane of atoms, bridging two atoms, with 2 O at 2.02 and 2.17 Å and 1 S at 2.72 Å. One O lies 0.12 Å inwards and 0.42 Å sideways from a site of S, with 3 Sn at 2.05, 2.17 and 2.19 Å. One O lies 1.01 Å beyond the sheet's outer plane of atoms, bridging two atoms, with 2 Sn at 1.92 and 2.02 Å. Around a taken site of S, Sn–Sn has closed from 4.16 to 3.52 Å. A site of Sn is empty, and around it S–S is 3.97 Å, against 3.66 Å in the perfect sheet. Those two sites are 2.66 Å apart. Of the host's atoms, these have drawn together: S–Sn from 3.37 to 2.75 Å."}]}, {"charge": 0, "method": "HSE06", "net_spin_μB": 0, "structure": "One Sn lies 0.75 Å beyond the sheet's outer plane of atoms, bridging two atoms, with 2 O at 2.03 and 2.16 Å and 1 S at 2.71 Å. One O lies 0.36 Å inwards and 0.28 Å sideways from a site of S, with 3 Sn at 2.10 and 2.17 (×2) Å. One O lies 0.97 Å beyond the sheet's outer plane of atoms, bridging two atoms, with 2 Sn at 1.92 and 2.03 Å. Around a taken site of S, Sn–Sn has closed from 4.16 to 3.61 Å. A site of Sn is empty, and around it S–S is 3.79 Å, against 3.66 Å in the perfect sheet. Those two sites are 2.66 Å apart. The sheet bends by 0.2 Å across the cell.", "Bader_charges_e": ["Sn +1.31", "O -1.34", "O -1.26"], "one_electron_levels_in_the_gap_eV": {"HSE06": [], "r²SCAN+rVV10 with spin–orbit coupling": []}, "nearest_atoms": ["Sn -0.27 0.19 2.00", "O 1.30 0.08 0.51", "O -0.26 -1.82 2.25", "Sn -0.67 -3.13 0.90", "Sn 1.24 -0.35 -1.54", "Sn 2.86 1.44 1.15", "S -2.72 -0.22 0.90", "S -0.77 2.02 -1.46", "Sn 3.22 -2.68 1.33", "S 3.17 2.00 -1.33", "S 1.20 4.16 0.84", "S -2.75 4.16 0.89", "S 1.25 -4.62 0.98", "S 3.14 -2.33 -1.19", "S -0.71 -2.30 -1.35", "S -2.67 -4.46 1.12", "Sn -4.59 1.61 1.32", "S 5.09 -0.19 0.91"], "next_states_found": [{"higher_by_eV": {"HSE06": 0.2}, "net_spin_μB": 0, "structure": "One Sn lies 0.17 Å outwards and 1.32 Å sideways from a site of Sn, with 2 O at 2.28 and 2.32 Å and 2 S at 2.65 and 2.86 Å. From it, that site's other neighbours are 1 S at 4.17 Å. One Sn lies 0.23 Å outwards and 1.09 Å sideways from a site of Sn, with 2 O at 2.20 and 2.29 Å and 2 S at 2.74 and 2.77 Å. One O lies 0.47 Å inwards and 0.49 Å sideways from a site of S, with 4 Sn at 2.16, 2.23, 2.29 and 2.32 Å. One O lies 0.45 Å beyond the sheet's outer plane of atoms, bridging two atoms, with 3 Sn at 1.96, 2.20 and 2.28 Å. The sheet bends by 0.2 Å across the cell."}]}, {"charge": -1, "method": "HSE06", "net_spin_μB": 1, "structure": "One Sn lies 0.18 Å outwards and 1.23 Å sideways from a site of Sn, with 2 O at 2.18 and 2.43 Å and 2 S at 2.69 and 2.80 Å. From it, that site's other neighbours are 1 S at 4.13 Å. One Sn lies 0.24 Å outwards and 1.13 Å sideways from a site of Sn, with 2 O at 2.15 and 2.26 Å and 2 S at 2.81 and 2.83 Å. One O lies 0.52 Å inwards and 0.54 Å sideways from a site of S, with 4 Sn at 2.15, 2.20, 2.26 and 2.43 Å. One O lies 0.55 Å beyond the sheet's outer plane of atoms, in a hollow, with 3 Sn at 2.05, 2.15 and 2.18 Å.", "largest_moments_μB": ["Sn 0.34", "S 0.21", "O 0.10", "S 0.07", "S 0.05"], "Bader_charges_e": ["Sn +1.22", "Sn +1.24", "O -1.35", "O -1.31"], "one_electron_levels_in_the_gap_eV": {"HSE06": ["0.41: up, filled, 49% on S, 42% on Sn, 9% on O", "1.49: down, empty, 46% on S, 45% on Sn, 9% on O"], "r²SCAN+rVV10 with spin–orbit coupling": ["0.32: filled", "1.00: empty"]}, "charge_correction_eV": 0.51, "nearest_atoms": ["Sn 0.87 -0.86 1.66", "Sn -1.63 1.74 1.71", "O 0.24 1.21 0.54", "O -1.22 -0.34 2.01", "Sn -2.44 -1.79 1.23", "Sn -0.08 0.67 -1.52", "Sn 1.70 2.70 1.20", "S -2.12 2.94 -0.80", "S 1.65 -1.22 -0.89", "S -0.41 -3.31 1.22", "S -4.20 0.76 1.15", "S 3.84 -3.70 1.23", "S 1.80 3.28 -1.28", "S -4.16 5.36 1.20", "S -0.22 5.40 1.06", "S -2.17 -1.11 -1.16", "S 3.76 1.05 1.03", "Sn -4.04 4.71 -1.26", "Sn -6.10 2.58 1.56", "Sn 5.64 -1.88 1.53"], "next_states_found": [{"higher_by_eV": {"HSE06": 0.1}, "net_spin_μB": 1, "structure": "One Sn lies 0.68 Å outwards and 1.38 Å sideways from a site of Sn, with 2 O at 2.01 and 2.15 Å and 1 S at 2.80 Å. From it, that site's other neighbours are 1 S at 3.83 Å. One O lies 0.43 Å inwards and 0.41 Å sideways from a site of S, with 3 Sn at 2.08 and 2.15 (×2) Å. One O lies 1.01 Å beyond the sheet's outer plane of atoms, bridging two atoms, with 2 Sn at 1.98 and 2.01 Å. Those two sites are 2.66 Å apart. The sheet bends by 0.2 Å across the cell."}, {"higher_by_eV": {"HSE06": 0.22}, "net_spin_μB": 1, "structure": "One Sn lies 1.13 Å outwards and 1.18 Å sideways from a site of S, with 2 O at 2.07 Å and 1 S at 2.81 Å. From it, that site's other neighbours are 2 Sn at 3.41 and 3.74 Å. One O lies 0.51 Å inwards and 0.64 Å sideways from a site of S, with 3 Sn at 2.07, 2.09 and 2.18 Å. One O lies 0.64 Å beyond the sheet's outer plane of atoms, in a hollow, with 3 Sn at 2.07, 2.14 and 2.16 Å. A site of Sn is empty, and around it S–S is 4.15 Å, against 3.66 Å in the perfect sheet. Those two sites are 2.66 Å apart. Of the host's atoms, these have drawn apart: S–Sn from 2.66 to 3.47 Å. The sheet bends by 0.4 Å across the cell."}]}, {"charge": -2, "method": "HSE06", "net_spin_μB": 0, "structure": "One Sn lies 1.11 Å outwards and 1.17 Å sideways from a site of S, with 2 O at 2.08 Å and 1 S at 2.80 Å. From it, that site's other neighbours are 2 Sn at 3.39 and 3.76 Å. One O lies 0.53 Å inwards and 0.61 Å sideways from a site of S, with 3 Sn at 2.07, 2.10 and 2.17 Å. One O lies 0.66 Å beyond the sheet's outer plane of atoms, in a hollow, with 3 Sn at 2.08, 2.14 and 2.17 Å. A site of Sn is empty, and around it S–S is 4.04 Å, against 3.66 Å in the perfect sheet. Those two sites are 2.66 Å apart. Of the host's atoms, these have drawn apart: S–Sn from 2.66 to 3.46 Å. The sheet bends by 0.5 Å across the cell.", "Bader_charges_e": ["Sn +1.26", "O -1.33", "O -1.35"], "one_electron_levels_in_the_gap_eV": {"HSE06": [], "r²SCAN+rVV10 with spin–orbit coupling": []}, "charge_correction_eV": 2.08, "nearest_atoms": ["Sn -0.24 0.15 2.30", "O 0.99 0.26 0.64", "O 0.41 -1.82 2.40", "Sn 0.80 -0.72 -1.20", "Sn -1.20 -3.19 2.01", "Sn 2.61 1.59 1.18", "Sn 2.32 -2.78 2.06", "S -2.85 -0.30 1.39", "S -1.12 1.90 -1.52", "S 2.85 1.90 -1.33", "S 0.79 -4.90 1.51", "S 2.67 -2.48 -0.50", "S -1.05 -2.58 -0.51", "S -3.09 4.08 0.93", "S 0.83 4.12 0.81", "Sn -4.85 1.43 1.60", "S 4.74 -0.16 1.24", "Sn -2.94 -0.85 -1.09"], "next_states_found": [{"higher_by_eV": {"HSE06": 0.03}, "net_spin_μB": 0, "structure": "One Sn lies 0.19 Å outwards and 1.14 Å sideways from a site of Sn, with 1 O at 2.15 Å and 2 S at 2.72 and 2.76 Å. From it, that site's other neighbours are 1 S at 4.09 Å. One Sn lies 0.26 Å outwards and 1.20 Å sideways from a site of Sn, with 2 O at 2.12 and 2.22 Å and 1 S at 2.86 Å. From it, that site's other neighbours are 1 S at 2.93 Å. One O lies 0.56 Å inwards and 0.54 Å sideways from a site of S, with 3 Sn at 2.14, 2.19 and 2.22 Å. One O lies 0.68 Å beyond the sheet's outer plane of atoms, in a hollow, with 3 Sn at 2.09, 2.12 and 2.15 Å. The sheet bends by 0.3 Å across the cell."}]}], "lowest_neutral_shapes_of_the_search": [{"method": "r²SCAN+rVV10, roughly, in the small cell", "above_the_lowest_eV": 0.0, "net_spin_μB": 0, "structure": "One Sn lies 0.46 Å outwards and 1.28 Å sideways from a site of Sn, with 2 O at 2.05 and 2.19 Å and 1 S at 2.76 Å. From it, that site's other neighbours are 1 S at 3.21 Å. One O lies 0.43 Å inwards and 0.28 Å sideways from a site of S, with 3 Sn at 2.10, 2.15 and 2.19 Å. One O lies 0.91 Å beyond the sheet's outer plane of atoms, bridging two atoms, with 2 Sn at 1.92 and 2.05 Å. Around a taken site of S, Sn–Sn has closed from 4.17 to 3.66 Å. Those two sites are 2.67 Å apart."}, {"method": "r²SCAN+rVV10, roughly, in the small cell", "above_the_lowest_eV": 0.1, "net_spin_μB": 0, "structure": "One Sn lies 0.17 Å outwards and 1.26 Å sideways from a site of Sn, with 2 O at 2.27 and 2.39 Å and 2 S at 2.67 and 2.78 Å. From it, that site's other neighbours are 1 S at 4.00 Å. One Sn lies 0.21 Å outwards and 1.04 Å sideways from a site of Sn, with 2 O at 2.20 and 2.26 Å and 2 S at 2.74 and 2.78 Å. One O lies 0.47 Å inwards and 0.46 Å sideways from a site of S, with 4 Sn at 2.16, 2.22, 2.26 and 2.39 Å. One O lies 0.52 Å beyond the sheet's outer plane of atoms, bridging two atoms, with 3 Sn at 1.97, 2.20 and 2.27 Å. The sheet bends by 0.2 Å across the cell."}, {"method": "r²SCAN+rVV10, roughly, in the small cell", "above_the_lowest_eV": 0.48, "net_spin_μB": 0, "structure": "One Sn lies 0.57 Å outwards and 0.99 Å sideways from a site of Sn, with 1 O at 2.04 Å and 2 S at 2.67 and 2.71 Å. From it, that site's other neighbours are 1 S at 3.91 Å. One Sn lies 0.63 Å inwards and 0.83 Å sideways from a site of Sn, with 2 O at 1.92 and 1.98 Å and 2 S at 2.41 and 2.43 Å. One O lies 0.69 Å inwards and 0.68 Å sideways from a site of S, with 2 Sn at 1.98 and 2.07 Å. One O lies 0.81 Å outwards and 1.32 Å sideways from a site of Sn, with 2 Sn at 1.92 and 2.04 Å. The sheet bends by 0.2 Å across the cell."}, {"method": "r²SCAN+rVV10, roughly, in the small cell", "above_the_lowest_eV": 0.52, "net_spin_μB": 0, "structure": "One Sn lies 0.35 Å outwards and 1.13 Å sideways from a site of Sn, with 2 O at 2.09 and 2.21 Å, 1 S at 2.78 Å and 1 Sn at 3.11 Å. From it, that site's other neighbours are 1 S at 3.50 Å. One O lies 0.55 Å inwards and 0.34 Å sideways from a site of S, with 3 Sn at 2.07, 2.12 and 2.21 Å. One O lies 0.95 Å beyond the sheet's outer plane of atoms, bridging two atoms, with 2 Sn at 1.92 and 2.09 Å. Around a taken site of S, Sn–Sn has closed from 4.17 to 3.55 Å. Those two sites are 2.67 Å apart. The sheet bends by 0.2 Å across the cell."}], "run_times": ["r²SCAN+rVV10 single point in our DFT code (48 atoms): 20 s on 4 vCPUs (AMD EPYC).", "r²SCAN+rVV10 rough relaxations of the search, up to eight in turn, in our DFT code, 18 runs (49 atoms): 161 to 1,513 s each on 4 vCPUs (AMD EPYC 9755).", "relaxations with a learned potential, and not DFT (49 atoms): 3 s on one shared H100.", "r²SCAN+rVV10 single point in our DFT code, 7 runs (100 to 101 atoms): 44 to 175 s each on 16 vCPUs (AMD EPYC, AMD EPYC 9755, Intel Xeon Platinum 8488C).", "r²SCAN+rVV10 relaxation in our DFT code, 14 runs (101 atoms): 140 to 366 s each on 16 vCPUs (AMD EPYC 9755, Intel Xeon 6975P-C, Intel Xeon Platinum 8488C).", "HSE06 single point in our DFT code (100 atoms): 16 s on one H200.", "HSE06 relaxation in our DFT code, 22 runs (101 atoms): 15 to 42 s each on one H100.", "HSE06 search for a lower electronic state in our DFT code, 8 runs (101 atoms): 38 to 49 s each on one H100.", "r²SCAN+rVV10 search for a lower electronic state in our DFT code, 7 runs (101 atoms): 263 to 407 s each on 16 vCPUs (AMD EPYC 9755).", "screened hybrid single point in our DFT code (100 atoms): 37 s on one H200.", "screened hybrid single point with a search for a lower electronic state in our DFT code, 5 runs (101 atoms): 51 to 118 s each on one H100.", "rev-vdW-DF2 single point in our DFT code (100 atoms): 46 s on 16 vCPUs (AMD EPYC).", "rev-vdW-DF2 relaxation with a search for a lower electronic state in our DFT code, 5 runs (101 atoms): 184 to 501 s each on 16 vCPUs (AMD EPYC 9755, Intel Xeon 6975P-C).", "r²SCAN+rVV10 spin–orbit single point in our DFT code (100 atoms): 11 s on one H200.", "r²SCAN+rVV10 spin–orbit single point with a search for a lower electronic state in our DFT code, 5 runs (101 atoms): 17 to 42 s each on one H100."]}